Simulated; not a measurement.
{"formula": "Al4SnO7", "space_group": "Pmn2_1", "property": "point defect", "of": {"defect": "Nd on Sn's site"}, "method": {"name": "r²SCAN supercell at one k-point, searched from several starting structures in PBEsol, relaxed in VASP, given its energies by single points in our DFT code, corrected for its size, and set against HSE06's band edges, with the 4f electrons of Nd held in the core, as many as Nd³⁺ has", "program": "VASP 6.6.1 for the supercells' structures, with our DFT code for their energies, our DFT code for the band edges and the permittivity, and pydefect 0.10.1 for the correction", "known_error": "This sort of defect wasn't checked systematically, but donors' levels deeper than 0.1 eV were 0.4 eV from measured ones on average, and anion vacancies' 0.6 eV; any level at which the 4f shell of Nd gains or loses an electron is missing, and so is any charge that needs one; formation energies were 0.5 eV off for Schottky and Frenkel pairs, nearly all in halides, and a like calculation of neutral oxygen vacancies was 0.8 eV off. All those tests but the oxygen vacancies' had VASP's energies for the supercells, and not our DFT code's. The cells weren't relaxed again in our DFT code, which would usually change the energies only slightly. A capture's relaxation and emission peak are more sensitive to that."}, "notes": ["Charges from +1 to −1 were calculated, in a supercell of 96 atoms whose images lie 10.4 Å apart. There, at one mean-value k-point, away from Γ, VASP relaxed eight defect structures with PBEsol, and then, with r²SCAN, the best at each charge that the defect held. A relaxation stops, often at its first step in the second functional, once it is predicted to gain under 4 meV more in the first or 8 meV in the second, and that gain is counted. One that runs out of steps may have up to 50 meV left. The size correction (after Kumagai and Oba) uses a static permittivity of 5.7 to 8.5 by axis.", "The remaining notes are on the crystal's structure and ground state.", "The gap in r²SCAN is typically 20 to 30% too narrow, by our tests."], "caution": "Some of these results are doubtful; see the notes after them.", "structure": {"cell": {"a": 12.64, "b": 5.177, "c": 4.966}, "sites": [["Al", "4b", 0.1207, 0.1699, 0], ["Al", "4b", 0.2443, 0.6732, 0.0139], ["Sn", "2a", 0, 0.6663, 0.3401], ["O", "2a", 0, 0.3104, 0.1005], ["O", "4b", 0.1237, 0.8375, 0.0835], ["O", "4b", 0.1479, 0.1957, 0.6646], ["O", "4b", 0.2199, 0.3643, 0.1676]], "relaxed_in": "r²SCAN", "starting_structure": "a calculated one from the Alexandria database"}, "values": {"host_band_gap_eV": 4.67, "stable_charges": [1, 0], "further_charges_may_be_stable": true, "transition_levels": [{"charges": "+1/0", "above_valence_band_eV": 3.56, "below_conduction_band_eV": 1.11, "kind": "electron localised at the defect"}], "formation_energy_with_fermi_level_at_valence_band_top_eV": {"+1": -1.34, "0": 2.21}, "formation_energy_with_fermi_level_in_mid_gap_eV": 0.99, "growth_for_these_energies": {"favours_the_defect": "most", "chemical_potentials_from_elements_at_0_K_eV": {"Nd": -5.51, "Sn": 0.0}, "in_equilibrium_with": ["the phases into which the crystal would decompose, in its place", "elemental Sn", "solid SnO₂ from the Materials Project", "solid Nd₂Sn₂O₇ from the Materials Project"]}, "unpaired_electrons_outside_4f_shells": {"+1": 0, "0": 1}, "capture_of_a_carrier": {"charge_before": 0, "captures": "hole", "zero_phonon_line_eV": 3.56, "relaxation_energy_eV": 1.52, "mean_phonon_energy_meV": 45, "huang_rhys_factor": 33.9, "classical_barrier_to_nonradiative_capture_eV": 0.69, "emission_peak_if_radiative_eV": 2.04, "emission_width_at_300_K_eV": 0.73}}, "ground_state": {"method": "r²SCAN", "program": "our DFT code", "energy_above_hull_meV_per_atom": 110, "magnetic_order": "none"}, "notes_on_the_results": {"notes": ["Aligned by the mean electrostatic potential, HSE06's valence-band top lies 0.50 eV below r²SCAN's, and its conduction-band bottom 0.22 eV above r²SCAN's, whose gap is 3.95 eV with the supercell's settings. These values leave out spin–orbit coupling, which narrows the ground state's gap by 0.02 eV. Unless it is said below, a deep level stays put while those edges move, so its depth changes by that edge's shift.", "The formation energies and levels are from single points in our DFT code with r²SCAN, at the same k-point, on the structures that VASP relaxed: the perfect cell's and the defect's at a charge of +1, and also as the trapped electron distorts it. The elements' energies are our DFT code's too, as the chemical potentials are. The structures, the spins, the orbitals that decide which states count and the relaxation that follows a capture are VASP's. So are r²SCAN's own gap and band edges above, and the energy by which the perfect crystal traps a carrier, which therefore compares only roughly with the energies here. Our DFT code holds the 4f electrons of Nd in the core too, with an f projector that was set by agreement with VASP.", "At the level (+1/0) the electron is localised on a single Sn (one with 3 O neighbours). Its energy is taken from the orbital that it fills, in the distorted cell with that orbital empty, since r²SCAN would spread it out, and moves with the conduction-band bottom from r²SCAN to HSE06. It isn't known whether the defect can turn negative, since no starting structure put a second electron into the first one's distortion.", "At a charge of +1, it has 5 O at 2.27 to 2.65 Å, where Sn had 3 O at 2.20 Å, and lies 0.4 Å off the site. At a charge of 0 the defect has the localised electron. 72% of its orbital is on one Sn, with 6% on one O nearby. The Sn's 3 bonds to O, of 2.22 Å, lengthen by between 0.08 and 0.78 Å. The Sn moves 0.50 Å relative to those neighbours.", "These energies put the crystal 110 meV per atom above its competing phases of other formulas, so it is taken as level with them, which narrows the chemical potentials' range or fixes them.", "At a charge of 0 the defect can capture a hole from the valence-band top, which frees 3.56 eV. The atoms then move, by 6.3 amu^½ Å in mass-weighted distance, and give 1.52 eV to phonons, so the emission peaks at 2.04 eV. Of that relaxation, 0.32 eV is the correction for the cell's size, mostly for the ions' polarisation beyond it. The motion and its forces are only those within the cell. By the forces that set off that motion, the phonons' mean energy is 45 meV, and so the Huang–Rhys factor is 34. That makes the band 0.61 eV wide at half its height in the cold, and 0.73 eV at 300 K. The two states' parabolas cross 0.69 eV up, which is the classical barrier to capture without light. Any error in HSE06's gap passes into these energies. Stiff modes rule the phonons' mean energy, so the Huang–Rhys factor is a lower bound. This isn't the light of a transition within Nd's own d or f shells, which wasn't calculated. The hole is taken from its band's edge, though by this method it first traps itself in this crystal, by 0.74 eV, which would lower the zero-phonon line by as much. In our tests in GaN, this method's emission peaks were 0.15 to 0.9 eV too low.", "The 4f electrons of Nd are held in the core, so any band edge, level or trapping that they would bring is left out. At a charge of −1 the extra electrons spread widely from each of the search's usual starting structures that settled in PBEsol, whose conduction band lies too low. So three distorted starting structures were relaxed again at a k-point where that band lies 0.35 eV higher. None gave a settled structure with those electrons localised in the gap. A DX centre isn't ruled out.", "By this method an electron also traps itself in the perfect crystal, by 0.46 eV, so no more than the rest of its depth binds it to the defect.", "O₂ is taken as no richer than at 1000 K and 1 bar, and all else is at 0 K. With the Fermi level less than 1.34 eV above the valence-band top its energy is below zero, so it would form until it had pushed the Fermi level back. No growth is in equilibrium with so unstable a crystal. Its own atoms' chemical potentials are on average 0.11 eV higher than those that are used, and one element's may be many times that, which would shift the formation energies, but not the levels.", "Only the nearest neighbours are listed, so longer bonds may be left out. HSE06 often makes so wide a gap too narrow, by a few tenths of an eV or, in the widest, by over 2 eV, so levels may lie further from one edge or both than is given, and one just inside the true gap may be missed. The edges' error also passes into the formation energies of charged states, and of those with a shallow or localised carrier."]}, "run_times": {"this_property": ["Our DFT code, r²SCAN single point (24 atoms, 32 k-points): 14 s on 4 vCPUs (AMD EPYC).", "Our DFT code, HSE06 single point with band energies (24 atoms, 18 k-points, bands at 1 k-point): 74 s on 16 vCPUs (AMD EPYC).", "Our DFT code, r²SCAN single point with band energies (24 atoms, 64 k-points, bands at 4 k-points): 19 s on 4 vCPUs (AMD EPYC).", "Our DFT code, r²SCAN DFPT Γ-point phonons, permittivity and Born charges with their ground state (24 atoms, 32 k-points, further k-points of its own for the field's response): 62 s on 16 vCPUs (AMD EPYC).", "pydefect, finite-size charge corrections, 15 runs: 2 to 4 s each on 4 vCPUs (AMD EPYC), summing to 37 s.", "Our DFT code, r²SCAN single point, 2 runs (96 atoms, 1 k-point, charged cell): 21 to 22 s each on 16 vCPUs (Intel Xeon).", "Our DFT code, r²SCAN single point (96 atoms, 1 k-point): 62 s on 4 vCPUs (Intel Xeon).", "Our DFT code, r²SCAN single point with band energies (24 atoms, 64 k-points, bands at 14 k-points): 51 s on 4 vCPUs (Intel Xeon).", "Its runs, timed or not, include those on the perfect crystal, and any on an element, but not those behind its hull of competing phases."]}}